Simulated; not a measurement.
{"formula": "Sc3Zn2Al", "space_group": "Cmmm", "property": "plasma frequency and Fermi velocity", "method": {"name": "r²SCAN", "program": "The DFT code and BoltzTraP2 26.3.1", "known_error": "In our tests on 28 metals, its plasma frequencies missed the measured ones by 13% in the median and were mostly too high, most of all in the magnets Fe and FeSn, at 1.7 and 2.6 times the measured."}, "notes": ["BoltzTraP2 interpolated the bands from 774 irreducible k-points. The sums over the Fermi surface are at 300 K, without spin–orbit coupling. The plasma frequency is Drude's, unscreened. All electrons are taken to have one mean free path λ, which isn't calculated. Correlations that make electrons heavier are left out."], "structure": {"cell": {"a": 4.734, "b": 14.221, "c": 3.342}, "sites": [["Sc", "2a", 0, 0, 0], ["Sc", "4i", 0, 0.3294, 0], ["Zn", "4j", 0, 0.1631, 0.5], ["Al", "2c", 0.5, 0, 0.5]], "relaxed_in": "r²SCAN", "starting_structure": "a calculated one from the Alexandria database"}, "values": {"plasma_frequency_eV": 3.54, "rms_fermi_velocity_1e5_m_per_s": 3.28, "resistivity_times_mean_free_path_1e-16_ohm_m2": 15.5, "lowest_plasma_frequency_eV": 3.27, "highest_plasma_frequency_eV": 3.89, "resistivity_times_mean_free_path_along_best_axis_1e-16_ohm_m2": 13.3, "resistivity_times_mean_free_path_along_worst_axis_1e-16_ohm_m2": 19.6}, "ground_state": {"method": "r²SCAN", "program": "dft", "energy_above_hull_meV_per_atom": 0, "magnetic_order": "none"}, "notes_on_the_results": {"notes": ["The plasma frequency is 3.89 eV along c, 3.43 along a and 3.27 along b, with a root mean square of 3.54. On their own k-mesh, these sums have 0.84 states per eV and atom at the Fermi level.", "The resistivity times λ is 13.3 × 10⁻¹⁶ Ω m² along c, 15.0 along a and 19.6 along b, with a harmonic mean of 15.5."]}, "run_times": {"this_property": ["r²SCAN single point with band energies (6 atoms, 384 k-points, bands at 126 k-points): 13 s on 4 vCPUs (AMD EPYC).", "r²SCAN single point with band energies, 4 runs (6 atoms, 384 k-points): from 6 s (bands at 312 k-points) to 7 s (bands at 320 k-points) on 16 vCPUs (AMD EPYC), summing to 27 s.", "BoltzTraP2, band interpolation and Boltzmann transport, 3 runs (6 atoms, 6 bands): from 4 s (126 irreducible k-points) to 6 s (774 irreducible k-points) on 4 vCPUs (Intel Xeon), summing to 15 s.", "Together these used 9.1 vCPU-minutes."]}}